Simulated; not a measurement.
{"formula": "Ti(SO4)2·2H2O", "space_group": "P2_1/c", "property": "relaxed structure and formation energy", "method": {"name": "r²SCAN+rVV10", "program": "dft", "known_error": "On layered crystals in our tests, it missed measured formation enthalpies by 0.08 eV per atom and volumes by 1.9% on average. Its competing phases and elements may have used any of our builds. Put on one zero, their energies agreed within 0.13 meV per atom in nine of ten, but about one magnetic run in fifty ended in another state."}, "notes": ["A learned potential took the relaxation's first steps, and DFT finished it. No distortion of lower symmetry was looked for, except any that an order of spins or orbitals brings, so the crystal may be unstable against one.", "The hull is built from a list of measured and predicted phases of these elements, in the same method. Most of those were relaxed by a learned potential and then loosely by DFT, which in a few left the potential's cell as it was.", "In our tests the cohesive energies of 22 transition metals missed by 0.4 eV per atom on average, and a compound carries its elements' errors in proportion.", "The formation energy leaves out zero-point energy, which matters with so much hydrogen.", "A label such as H1 counts that element's sites, in the structure's order.", "Our list of phases has no other structure of this formula, so none was compared.", "The gap in r²SCAN+rVV10 is typically 20 to 30% too narrow, by our tests."], "values": {"formation_energy_eV_per_atom": -1.646, "energy_above_hull_meV_per_atom": 3, "cohesive_energy_eV_per_atom": 4.52, "band_gap_eV": 2.85, "gap_is_direct": true, "least_direct_gap_eV": 2.85, "density_g_per_cm3": 2.61, "volume_Å3_per_atom": 10.33, "magnetic_order": "none", "dimensions_of_bonding": 2, "is_polar": false, "nearest_neighbours_Å": {"H–O": 1.0, "S–O": 1.44, "Ti–O": 1.92}, "neighbours": {"Ti": "6 O (2 at 1.92, 2 at 1.93 and 2 at 1.98 Å) [TiO₆ octahedron]", "H1 and H2": "1 O at 1.00 Å, facing 1 O at 1.61 to 1.64 Å (O–H···O 173°)", "S": "4 O (2 at 1.44, 1 at 1.51 and 1 at 1.53 Å)", "O1 and O2": "1 S at 1.51 to 1.53 Å and 1 Ti at 1.92 to 1.93 Å (S–O–Ti 137 to 142°)", "O3": "2 H at 1.00 Å (108° apart) and 1 Ti at 1.98 Å", "O4 and O5": "1 S at 1.44 Å"}, "lowest_mixture_of_other_formulas": [{"formula": "(H3O)HSO4", "space_group": "P2_1/c", "share_of_atoms": 0.588, "formation_energy_eV_per_atom": -1.214, "structure_is_from": "the Materials Project"}, {"formula": "TiO(SO4)", "space_group": "C2/c", "share_of_atoms": 0.412, "formation_energy_eV_per_atom": -2.269, "structure_is_from": "the Materials Project"}], "energy_above_that_mixture_meV_per_atom": 3}, "structure": {"cell": {"a": 6.994, "b": 5.439, "c": 9.681, "beta": 107.56}, "sites": [["Ti", "2a", 0, 0, 0], ["H", "4e", 0.2597, 0.1592, 0.4694], ["H", "4e", 0.3739, 0.1541, 0.0966], ["S", "4e", 0.2491, 0.7623, 0.7967], ["O", "4e", 0.0708, 0.6563, 0.3428], ["O", "4e", 0.1607, 0.7357, 0.6328], ["O", "4e", 0.2391, 0.2153, 0.0386], ["O", "4e", 0.3193, 0.5258, 0.8593], ["O", "4e", 0.4001, 0.5475, 0.326]], "relaxed_in": "r²SCAN+rVV10", "before_relaxation": {"source": "a guess, made by putting other elements into another crystal's structure, and relaxing or resizing it with learned potentials", "space_group": "P2_1/c", "cell": {"a": 7.055, "b": 5.705, "c": 9.825, "beta": 107.22}, "sites": [["Ti", "2a", 0, 0, 0], ["H", "4e", 0.2559, 0.175, 0.4665], ["H", "4e", 0.375, 0.156, 0.0942], ["S", "4e", 0.2442, 0.7432, 0.8007], ["O", "4e", 0.0744, 0.6683, 0.351], ["O", "4e", 0.1506, 0.7159, 0.64], ["O", "4e", 0.2398, 0.2006, 0.033], ["O", "4e", 0.3094, 0.517, 0.8626], ["O", "4e", 0.3983, 0.5815, 0.3239]]}}, "notes_on_the_results": {"notes": ["Through its 6 O, Ti shares corners with 4 S. Through its 4 O, S shares corners with 2 Ti.", "The strongest bonds, judged by their lengths, form layers, and the shortest contact between those is H–O at 1.64 Å. Between atoms other than H it is O–O at 2.63 Å.", "The formation energy is relative to ω-Ti (lower in r²SCAN+rVV10 than its usual form), H₂ molecules, orthorhombic S₈ and O₂ molecules.", "The relaxed crystal is itself among the listed phases, one built by analogy with a form of SnH₄S₂O₁₀.", "No moments survive from a start with parallel spins.", "The band gap is direct, at Γ."]}, "run_times": {"relaxation_and_ground_state": ["The learned potential PET-MAD, first guess at the structure, which DFT may not use (34 atoms): 22 s on 4 vCPUs (AMD EPYC).", "r²SCAN+rVV10 single point (34 atoms, 24 k-points, spin-polarised): 5 s on 16 vCPUs (AMD EPYC).", "r²SCAN+rVV10 relaxation, 2 runs (34 atoms): 12 s (120 k-points, 2 steps) and 14 s (24 k-points, 10 steps) on 16 vCPUs (AMD EPYC).", "r²SCAN+rVV10 single point with band energies, 2 runs (34 atoms, 36 k-points): 7 s (bands at 11 k-points) and 29 s (bands at 84 k-points) on 16 vCPUs.", "Together these used 19 vCPU-minutes."]}}